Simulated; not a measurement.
{"series": "Core levels after adsorption of Ta(NMe2)5 on bare silicides and aluminides", "what_changes": "the compound", "about": "These values are gathered from the members' own records, and the series may have further members that aren't given here. A pair of members is compared in the methods that have both. The methods disagree on it if two put it in opposite orders, each by more than any stated margin, and it's otherwise too close to tell if one is within that margin. Signs are counted likewise. A percentage is null where the mean size is within the margin. Agreement between methods doesn't show that they're right.", "quantities": [{"quantity": "Ta 4f7/2 binding energy from the Fermi level, in eV", "methods_and_checks": ["Plane-wave PAW DFT in VASP 6.6.1, as the difference of total energies with and without a core hole, corrected on a surface for the hole's periodic images. Each functional takes the same structure, which r²SCAN+rVV10 in our DFT code relaxed, mostly from a learned potential's proposal. Each element's binding energies are tied to one measured line, so the functionals' agreement on their size shows little, and it's their changes between members that test them. The runs have a frozen core, and on our test molecules r²SCAN's 2p shifts of Al, Si, P and S were on average 6 to 7% larger than all-electron PySCF's, by up to 0.6 eV, and some metals' were off by as large a share or more. A small shift whose initial- and final-state parts nearly cancel can be off by a larger one. A member with unlike atoms of an element gives the sort that its note names. Unless the quantity names an element, that atom can be of another element from one member to the next, as the one that binds comes first. Outside metals each face has its own zero, its vacuum level, so a change of binding energy between faces includes that of their potentials, and spectra wouldn't show it as it stands. Members can differ in their site and coverage, and their own records have the known errors."], "members": [{"member": "bare C54-TiSi₂(001)", "note": "4f7/2 of Ta in Ta(NMe2)5, bonded to 5 N; its own record has a doubt; its sort is unchecked against measurements", "r²SCAN": 24.99, "RPBE": 24.65, "PBEsol": 24.48}, {"member": "bare CoSi₂(111), ending in a Si–Co–Si trilayer", "note": "4f7/2 of Ta in Ta(NMe2)5, bonded to 5 N; its sort is unchecked against measurements", "r²SCAN": 24.89, "RPBE": 24.6, "PBEsol": 24.45}, {"member": "bare NiSi(010), in the setting Pnma, whose b is the shortest axis", "note": "4f7/2 of Ta in Ta(NMe2)5, bonded to 5 N; its sort is unchecked against measurements", "r²SCAN": 25.15, "RPBE": 24.86, "PBEsol": 24.75}, {"member": "bare NiAl(110)", "note": "4f7/2 of Ta in Ta(NMe2)5 (which has no bond to the surface), bonded to 5 N; its own record has a doubt; its sort is unchecked against measurements", "r²SCAN": 24.27, "RPBE": 24.01, "PBEsol": 23.81}, {"member": "bare RuAl(110)", "note": "4f7/2 of Ta in Ta(NMe2)5, bonded to 5 N, and to 2 Al of the surface; its sort is unchecked against measurements", "r²SCAN": 24.43, "RPBE": 24.16, "PBEsol": 24.05}], "agreement": {"margin": 0.1, "all methods": {"on_each_member's_sign": {"agree": 5, "disagree": 0}, "on_each_pair's_order": {"agree": 9, "disagree": 0, "too_close_to_tell": 1}}, "RPBE against r²SCAN": {"on_each_member's_sign": {"agree": 5, "disagree": 0}, "on_each_pair's_order": {"agree": 9, "disagree": 0, "too_close_to_tell": 1}, "mean_difference": -0.29, "mean_absolute_difference_as_percent_of_the_mean_size": 1.2, "mean_absolute_difference_in_changes_between_members_as_percent_of_their_mean_size": 7.8}, "PBEsol against r²SCAN": {"on_each_member's_sign": {"agree": 5, "disagree": 0}, "on_each_pair's_order": {"agree": 9, "disagree": 0, "too_close_to_tell": 1}, "mean_difference": -0.438, "mean_absolute_difference_as_percent_of_the_mean_size": 1.8, "mean_absolute_difference_in_changes_between_members_as_percent_of_their_mean_size": 13.8}}}, {"quantity": "shift from free Ta(NMe2)5's Ta bonded to 5 N, in eV", "methods_and_checks": ["Plane-wave PAW DFT in VASP 6.6.1, as the difference of total energies with and without a core hole, corrected on a surface for the hole's periodic images. Each functional takes the same structure, which r²SCAN+rVV10 in our DFT code relaxed, mostly from a learned potential's proposal. Each element's binding energies are tied to one measured line, so the functionals' agreement on their size shows little, and it's their changes between members that test them. The runs have a frozen core, and on our test molecules r²SCAN's 2p shifts of Al, Si, P and S were on average 6 to 7% larger than all-electron PySCF's, by up to 0.6 eV, and some metals' were off by as large a share or more. A small shift whose initial- and final-state parts nearly cancel can be off by a larger one. A member with unlike atoms of an element gives the sort that its note names. Unless the quantity names an element, that atom can be of another element from one member to the next, as the one that binds comes first. Outside metals each face has its own zero, its vacuum level, so a change of binding energy between faces includes that of their potentials, and spectra wouldn't show it as it stands. Members can differ in their site and coverage, and their own records have the known errors."], "members": [{"member": "bare C54-TiSi₂(001)", "note": "4f7/2 of Ta in Ta(NMe2)5, bonded to 5 N; counted from free Ta(NMe2)5's Ta bonded to 5 N; its own record has a doubt; its sort is unchecked against measurements", "r²SCAN": -0.63, "RPBE": -0.69, "PBEsol": -0.58}, {"member": "bare CoSi₂(111), ending in a Si–Co–Si trilayer", "note": "4f7/2 of Ta in Ta(NMe2)5, bonded to 5 N; counted from free Ta(NMe2)5's Ta bonded to 5 N; its sort is unchecked against measurements", "r²SCAN": 0.81, "RPBE": 0.65, "PBEsol": 0.76}, {"member": "bare NiSi(010), in the setting Pnma, whose b is the shortest axis", "note": "4f7/2 of Ta in Ta(NMe2)5, bonded to 5 N; counted from free Ta(NMe2)5's Ta bonded to 5 N; its sort is unchecked against measurements", "r²SCAN": 0.5, "RPBE": 0.39, "PBEsol": 0.58}, {"member": "bare NiAl(110)", "note": "4f7/2 of Ta in Ta(NMe2)5 (which has no bond to the surface), bonded to 5 N; counted from free Ta(NMe2)5's Ta bonded to 5 N; its own record has a doubt; its sort is unchecked against measurements", "r²SCAN": -0.28, "RPBE": -0.38, "PBEsol": -0.28}, {"member": "bare RuAl(110)", "note": "4f7/2 of Ta in Ta(NMe2)5, bonded to 5 N, and to 2 Al of the surface; counted from free Ta(NMe2)5's Ta bonded to 5 N; its sort is unchecked against measurements", "r²SCAN": -0.2, "RPBE": -0.27, "PBEsol": -0.05}], "agreement": {"margin": 0.1, "all methods": {"on_each_member's_sign": {"agree": 4, "disagree": 0, "too_close_to_tell": 1}, "on_each_pair's_order": {"agree": 9, "disagree": 0, "too_close_to_tell": 1}}, "RPBE against r²SCAN": {"on_each_member's_sign": {"agree": 5, "disagree": 0}, "on_each_pair's_order": {"agree": 9, "disagree": 0, "too_close_to_tell": 1}, "mean_difference": -0.1, "mean_absolute_difference_as_percent_of_the_mean_size": 20.7, "mean_absolute_difference_in_changes_between_members_as_percent_of_their_mean_size": 6.6}, "PBEsol against r²SCAN": {"on_each_member's_sign": {"agree": 4, "disagree": 0, "too_close_to_tell": 1}, "on_each_pair's_order": {"agree": 9, "disagree": 0, "too_close_to_tell": 1}, "mean_difference": 0.046, "mean_absolute_difference_as_percent_of_the_mean_size": 13.6, "mean_absolute_difference_in_changes_between_members_as_percent_of_their_mean_size": 13.1}}}, {"quantity": "C 1s binding energy from the Fermi level, in eV", "methods_and_checks": ["Plane-wave PAW DFT in VASP 6.6.1, as the difference of total energies with and without a core hole, corrected on a surface for the hole's periodic images. Each functional takes the same structure, which r²SCAN+rVV10 in our DFT code relaxed, mostly from a learned potential's proposal. Each element's binding energies are tied to one measured line, so the functionals' agreement on their size shows little, and it's their changes between members that test them. The runs have a frozen core, and on our test molecules r²SCAN's 2p shifts of Al, Si, P and S were on average 6 to 7% larger than all-electron PySCF's, by up to 0.6 eV, and some metals' were off by as large a share or more. A small shift whose initial- and final-state parts nearly cancel can be off by a larger one. A member with unlike atoms of an element gives the sort that its note names. Unless the quantity names an element, that atom can be of another element from one member to the next, as the one that binds comes first. Outside metals each face has its own zero, its vacuum level, so a change of binding energy between faces includes that of their potentials, and spectra wouldn't show it as it stands. Members can differ in their site and coverage, and their own records have the known errors."], "members": [{"member": "bare C54-TiSi₂(001)", "note": "1s of C in Ta(NMe2)5, bonded to 3 H and N, and to Ti of the surface; its sort is unchecked against measurements", "r²SCAN": 285.9, "RPBE": 285.82, "PBEsol": 285.78}, {"member": "bare CoSi₂(111), ending in a Si–Co–Si trilayer", "note": "1s of C in Ta(NMe2)5, bonded to 3 H and N; the mean of 8 at 285.23 and 2 at 286.89 in r²SCAN; its own record has a doubt; its sort is unchecked against measurements. With a hole in every cell the work function is under 2 eV, so the species probably draws too many electrons.", "r²SCAN": 285.56, "RPBE": 285.54, "PBEsol": 285.52}, {"member": "bare NiSi(010), in the setting Pnma, whose b is the shortest axis", "note": "1s of C in Ta(NMe2)5, bonded to 3 H and N; the mean of 2 at 285.60 and 8 at 286.88 in r²SCAN; its own record has a doubt; its sort is unchecked against measurements. With a hole in every cell the work function is under 2 eV, so the species probably draws too many electrons.", "r²SCAN": 286.62, "RPBE": 286.53, "PBEsol": 286.53}, {"member": "bare NiAl(110)", "note": "1s of C in Ta(NMe2)5 (which has no bond to the surface), bonded to 3 H and N; the mean of 8 at 284.75 and 2 at 286.55 in r²SCAN; its own record has a doubt; its sort is unchecked against measurements. With a hole in every cell the work function is under 2 eV, so the species probably draws too many electrons.", "r²SCAN": 285.11, "RPBE": 285.12, "PBEsol": 285.08}, {"member": "bare RuAl(110)", "note": "1s of C in Ta(NMe2)5, bonded to 3 H and N, and to Ru of the surface; its sort is unchecked against measurements", "r²SCAN": 285.05, "RPBE": 285.05, "PBEsol": 285.07}], "agreement": {"margin": 0.1, "all methods": {"on_each_member's_sign": {"agree": 5, "disagree": 0}, "on_each_pair's_order": {"agree": 9, "disagree": 0, "too_close_to_tell": 1}}, "RPBE against r²SCAN": {"on_each_member's_sign": {"agree": 5, "disagree": 0}, "on_each_pair's_order": {"agree": 9, "disagree": 0, "too_close_to_tell": 1}, "mean_difference": -0.036, "mean_absolute_difference_as_percent_of_the_mean_size": 0.0, "mean_absolute_difference_in_changes_between_members_as_percent_of_their_mean_size": 7.1}, "PBEsol against r²SCAN": {"on_each_member's_sign": {"agree": 5, "disagree": 0}, "on_each_pair's_order": {"agree": 9, "disagree": 0, "too_close_to_tell": 1}, "mean_difference": -0.052, "mean_absolute_difference_as_percent_of_the_mean_size": 0.0, "mean_absolute_difference_in_changes_between_members_as_percent_of_their_mean_size": 8.7}}}, {"quantity": "shift from free Ta(NMe2)5's C bonded to 3 H and N, in eV", "methods_and_checks": ["Plane-wave PAW DFT in VASP 6.6.1, as the difference of total energies with and without a core hole, corrected on a surface for the hole's periodic images. Each functional takes the same structure, which r²SCAN+rVV10 in our DFT code relaxed, mostly from a learned potential's proposal. Each element's binding energies are tied to one measured line, so the functionals' agreement on their size shows little, and it's their changes between members that test them. The runs have a frozen core, and on our test molecules r²SCAN's 2p shifts of Al, Si, P and S were on average 6 to 7% larger than all-electron PySCF's, by up to 0.6 eV, and some metals' were off by as large a share or more. A small shift whose initial- and final-state parts nearly cancel can be off by a larger one. A member with unlike atoms of an element gives the sort that its note names. Unless the quantity names an element, that atom can be of another element from one member to the next, as the one that binds comes first. Outside metals each face has its own zero, its vacuum level, so a change of binding energy between faces includes that of their potentials, and spectra wouldn't show it as it stands. Members can differ in their site and coverage, and their own records have the known errors."], "members": [{"member": "bare C54-TiSi₂(001)", "note": "1s of C in Ta(NMe2)5, bonded to 3 H and N, and to Ti of the surface; counted from free Ta(NMe2)5's C bonded to 3 H and N; its sort is unchecked against measurements", "r²SCAN": -1.01, "RPBE": -1.11, "PBEsol": -1.03}, {"member": "bare CoSi₂(111), ending in a Si–Co–Si trilayer", "note": "1s of C in Ta(NMe2)5, bonded to 3 H and N; the mean of 8 at -0.15 and 2 at 1.51 in r²SCAN; counted from free Ta(NMe2)5's C bonded to 3 H and N; its own record has a doubt; its sort is unchecked against measurements. With a hole in every cell the work function is under 2 eV, so the species probably draws too many electrons.", "r²SCAN": 0.18, "RPBE": 0.01, "PBEsol": 0.08}, {"member": "bare NiSi(010), in the setting Pnma, whose b is the shortest axis", "note": "1s of C in Ta(NMe2)5, bonded to 3 H and N; the mean of 2 at -0.35 and 8 at 0.93 in r²SCAN; counted from free Ta(NMe2)5's C bonded to 3 H and N; its own record has a doubt; its sort is unchecked against measurements. With a hole in every cell the work function is under 2 eV, so the species probably draws too many electrons.", "r²SCAN": 0.67, "RPBE": 0.49, "PBEsol": 0.61}, {"member": "bare NiAl(110)", "note": "1s of C in Ta(NMe2)5 (which has no bond to the surface), bonded to 3 H and N; the mean of 8 at -1.10 and 2 at 0.71 in r²SCAN; counted from free Ta(NMe2)5's C bonded to 3 H and N; its own record has a doubt; its sort is unchecked against measurements. With a hole in every cell the work function is under 2 eV, so the species probably draws too many electrons.", "r²SCAN": -0.74, "RPBE": -0.85, "PBEsol": -0.76}, {"member": "bare RuAl(110)", "note": "1s of C in Ta(NMe2)5, bonded to 3 H and N, and to Ru of the surface; counted from free Ta(NMe2)5's C bonded to 3 H and N; its sort is unchecked against measurements", "r²SCAN": -0.87, "RPBE": -0.96, "PBEsol": -0.78}], "agreement": {"margin": 0.1, "all methods": {"on_each_member's_sign": {"agree": 4, "disagree": 0, "too_close_to_tell": 1}, "on_each_pair's_order": {"agree": 9, "disagree": 0, "too_close_to_tell": 1}}, "RPBE against r²SCAN": {"on_each_member's_sign": {"agree": 4, "disagree": 0, "too_close_to_tell": 1}, "on_each_pair's_order": {"agree": 10, "disagree": 0}, "mean_difference": -0.13, "mean_absolute_difference_as_percent_of_the_mean_size": 18.7, "mean_absolute_difference_in_changes_between_members_as_percent_of_their_mean_size": 5.7}, "PBEsol against r²SCAN": {"on_each_member's_sign": {"agree": 4, "disagree": 0, "too_close_to_tell": 1}, "on_each_pair's_order": {"agree": 9, "disagree": 0, "too_close_to_tell": 1}, "mean_difference": -0.022, "mean_absolute_difference_as_percent_of_the_mean_size": 8.4, "mean_absolute_difference_in_changes_between_members_as_percent_of_their_mean_size": 9.5}}}, {"quantity": "N 1s binding energy from the Fermi level, in eV", "methods_and_checks": ["Plane-wave PAW DFT in VASP 6.6.1, as the difference of total energies with and without a core hole, corrected on a surface for the hole's periodic images. Each functional takes the same structure, which r²SCAN+rVV10 in our DFT code relaxed, mostly from a learned potential's proposal. Each element's binding energies are tied to one measured line, so the functionals' agreement on their size shows little, and it's their changes between members that test them. The runs have a frozen core, and on our test molecules r²SCAN's 2p shifts of Al, Si, P and S were on average 6 to 7% larger than all-electron PySCF's, by up to 0.6 eV, and some metals' were off by as large a share or more. A small shift whose initial- and final-state parts nearly cancel can be off by a larger one. A member with unlike atoms of an element gives the sort that its note names. Unless the quantity names an element, that atom can be of another element from one member to the next, as the one that binds comes first. Outside metals each face has its own zero, its vacuum level, so a change of binding energy between faces includes that of their potentials, and spectra wouldn't show it as it stands. Members can differ in their site and coverage, and their own records have the known errors."], "members": [{"member": "bare C54-TiSi₂(001)", "note": "1s of N in Ta(NMe2)5, bonded to 2 C and Ta; the mean of 4 at 398.54 and 1 at 399.44 in r²SCAN; its own record has a doubt; its sort is unchecked against measurements. With a hole in every cell the work function is under 2 eV, so the species probably draws too many electrons.", "r²SCAN": 398.72, "RPBE": 398.71, "PBEsol": 398.79}, {"member": "bare CoSi₂(111), ending in a Si–Co–Si trilayer", "note": "1s of N in Ta(NMe2)5, bonded to 2 C and Ta, and to Si of the surface; its sort is unchecked against measurements", "r²SCAN": 398.97, "RPBE": 398.99, "PBEsol": 399.12}, {"member": "bare NiSi(010), in the setting Pnma, whose b is the shortest axis", "note": "1s of N in Ta(NMe2)5, bonded to 2 C and Ta, and to Si of the surface; its sort is unchecked against measurements", "r²SCAN": 399.98, "RPBE": 399.94, "PBEsol": 400.06}, {"member": "bare NiAl(110)", "note": "1s of N in Ta(NMe2)5 (which has no bond to the surface), bonded to 2 C and Ta; the mean of 4 at 397.55 and 1 at 398.77 in r²SCAN; its own record has a doubt; its sort is unchecked against measurements. With a hole in every cell the work function is under 2 eV, so the species probably draws too many electrons.", "r²SCAN": 397.79, "RPBE": 397.87, "PBEsol": 397.98}, {"member": "bare RuAl(110)", "note": "1s of N in Ta(NMe2)5, bonded to 2 C and Ta, and to Ru of the surface; its sort is unchecked against measurements", "r²SCAN": 398.51, "RPBE": 398.54, "PBEsol": 398.71}], "agreement": {"margin": 0.1, "all methods": {"on_each_member's_sign": {"agree": 5, "disagree": 0}, "on_each_pair's_order": {"agree": 9, "disagree": 0, "too_close_to_tell": 1}}, "RPBE against r²SCAN": {"on_each_member's_sign": {"agree": 5, "disagree": 0}, "on_each_pair's_order": {"agree": 10, "disagree": 0}, "mean_difference": 0.016, "mean_absolute_difference_as_percent_of_the_mean_size": 0.0, "mean_absolute_difference_in_changes_between_members_as_percent_of_their_mean_size": 5.8}, "PBEsol against r²SCAN": {"on_each_member's_sign": {"agree": 5, "disagree": 0}, "on_each_pair's_order": {"agree": 9, "disagree": 0, "too_close_to_tell": 1}, "mean_difference": 0.138, "mean_absolute_difference_as_percent_of_the_mean_size": 0.0, "mean_absolute_difference_in_changes_between_members_as_percent_of_their_mean_size": 7.6}}}, {"quantity": "shift from free Ta(NMe2)5's N bonded to 2 C and Ta, in eV", "methods_and_checks": ["Plane-wave PAW DFT in VASP 6.6.1, as the difference of total energies with and without a core hole, corrected on a surface for the hole's periodic images. Each functional takes the same structure, which r²SCAN+rVV10 in our DFT code relaxed, mostly from a learned potential's proposal. Each element's binding energies are tied to one measured line, so the functionals' agreement on their size shows little, and it's their changes between members that test them. The runs have a frozen core, and on our test molecules r²SCAN's 2p shifts of Al, Si, P and S were on average 6 to 7% larger than all-electron PySCF's, by up to 0.6 eV, and some metals' were off by as large a share or more. A small shift whose initial- and final-state parts nearly cancel can be off by a larger one. A member with unlike atoms of an element gives the sort that its note names. Unless the quantity names an element, that atom can be of another element from one member to the next, as the one that binds comes first. Outside metals each face has its own zero, its vacuum level, so a change of binding energy between faces includes that of their potentials, and spectra wouldn't show it as it stands. Members can differ in their site and coverage, and their own records have the known errors."], "members": [{"member": "bare C54-TiSi₂(001)", "note": "1s of N in Ta(NMe2)5, bonded to 2 C and Ta; the mean of 4 at -0.47 and 1 at -0.12 in r²SCAN; counted from free Ta(NMe2)5's N bonded to 2 C and Ta (the mean of 4 such atoms, at 402.77 eV in r²SCAN, which lie from 402.74 to 402.81) and free Ta(NMe2)5's N bonded to 2 C and Ta (the one at 403.32 eV in r²SCAN, 1.45, 1.45 and 1.98 Å from its heavy neighbours); its own record has a doubt; its sort is unchecked against measurements. With a hole in every cell the work function is under 2 eV, so the species probably draws too many electrons.", "r²SCAN": -0.4, "RPBE": -0.46, "PBEsol": -0.42}, {"member": "bare CoSi₂(111), ending in a Si–Co–Si trilayer", "note": "1s of N in Ta(NMe2)5, bonded to 2 C and Ta, and to Si of the surface; counted from free Ta(NMe2)5's N bonded to 2 C and Ta (the mean of 5 such atoms, at 402.88 eV in r²SCAN, which lie from 402.74 to 403.32); its sort is unchecked against measurements", "r²SCAN": 1.38, "RPBE": 1.22, "PBEsol": 1.26}, {"member": "bare NiSi(010), in the setting Pnma, whose b is the shortest axis", "note": "1s of N in Ta(NMe2)5, bonded to 2 C and Ta, and to Si of the surface; counted from free Ta(NMe2)5's N bonded to 2 C and Ta (the mean of 5 such atoms, at 402.88 eV in r²SCAN, which lie from 402.74 to 403.32); its sort is unchecked against measurements", "r²SCAN": 1.82, "RPBE": 1.65, "PBEsol": 1.74}, {"member": "bare NiAl(110)", "note": "1s of N in Ta(NMe2)5 (which has no bond to the surface), bonded to 2 C and Ta; the mean of 4 at -0.40 and 1 at 0.27 in r²SCAN; counted from free Ta(NMe2)5's N bonded to 2 C and Ta (the mean of 4 such atoms, at 402.77 eV in r²SCAN, which lie from 402.74 to 402.81) and free Ta(NMe2)5's N bonded to 2 C and Ta (the one at 403.32 eV in r²SCAN, 1.45, 1.45 and 1.98 Å from its heavy neighbours); its own record has a doubt; its sort is unchecked against measurements. With a hole in every cell the work function is under 2 eV, so the species probably draws too many electrons.", "r²SCAN": -0.27, "RPBE": -0.35, "PBEsol": -0.27}, {"member": "bare RuAl(110)", "note": "1s of N in Ta(NMe2)5, bonded to 2 C and Ta, and to Ru of the surface; counted from free Ta(NMe2)5's N bonded to 2 C and Ta (the mean of 5 such atoms, at 402.88 eV in r²SCAN, which lie from 402.74 to 403.32); its sort is unchecked against measurements", "RPBE": 0.29, "PBEsol": 0.46}]}, {"quantity": "shift from the substrate's own line, of a surface atom that the species has changed, in eV", "methods_and_checks": ["Plane-wave PAW DFT in VASP 6.6.1, as the difference of total energies with and without a core hole, corrected on a surface for the hole's periodic images. Each functional takes the same structure, which r²SCAN+rVV10 in our DFT code relaxed, mostly from a learned potential's proposal. Each element's binding energies are tied to one measured line, so the functionals' agreement on their size shows little, and it's their changes between members that test them. The runs have a frozen core, and on our test molecules r²SCAN's 2p shifts of Al, Si, P and S were on average 6 to 7% larger than all-electron PySCF's, by up to 0.6 eV, and some metals' were off by as large a share or more. A small shift whose initial- and final-state parts nearly cancel can be off by a larger one. A member with unlike atoms of an element gives the sort that its note names. Unless the quantity names an element, that atom can be of another element from one member to the next, as the one that binds comes first. Outside metals each face has its own zero, its vacuum level, so a change of binding energy between faces includes that of their potentials, and spectra wouldn't show it as it stands. Members can differ in their site and coverage, and their own records have the known errors."], "members": [{"member": "bare C54-TiSi₂(001)", "note": "2p3/2 of surface Ti bonded to H and 8 Si, and to C of the species; its sort is unchecked against measurements", "r²SCAN": 0.46, "RPBE": 0.43, "PBEsol": 0.44}, {"member": "bare CoSi₂(111), ending in a Si–Co–Si trilayer", "note": "2p3/2 of surface Si bonded to 3 Co, and to N of the species; its sort is unchecked against measurements", "r²SCAN": -0.08, "RPBE": -0.08, "PBEsol": -0.06}, {"member": "bare NiSi(010), in the setting Pnma, whose b is the shortest axis", "note": "2p3/2 of surface Ni bonded to 4 Si, and to N of the species; its sort is unchecked against measurements", "r²SCAN": -0.8, "RPBE": -0.78, "PBEsol": -0.77}, {"member": "bare RuAl(110)", "note": "3d5/2 of surface Ru bonded to 6 Al and 4 Ru, and to N of the species; its sort is unchecked against measurements", "r²SCAN": 0.35, "RPBE": 0.32, "PBEsol": 0.34}], "agreement": {"margin": 0.1, "all methods": {"on_each_member's_sign": {"agree": 3, "disagree": 0, "too_close_to_tell": 1}, "on_each_pair's_order": {"agree": 5, "disagree": 0, "too_close_to_tell": 1}}, "RPBE against r²SCAN": {"on_each_member's_sign": {"agree": 3, "disagree": 0, "too_close_to_tell": 1}, "on_each_pair's_order": {"agree": 6, "disagree": 0}, "mean_difference": -0.01, "mean_absolute_difference_as_percent_of_the_mean_size": 4.7, "mean_absolute_difference_in_changes_between_members_as_percent_of_their_mean_size": 4.3}, "PBEsol against r²SCAN": {"on_each_member's_sign": {"agree": 3, "disagree": 0, "too_close_to_tell": 1}, "on_each_pair's_order": {"agree": 5, "disagree": 0, "too_close_to_tell": 1}, "mean_difference": 0.005, "mean_absolute_difference_as_percent_of_the_mean_size": 4.7, "mean_absolute_difference_in_changes_between_members_as_percent_of_their_mean_size": 4.3}}}]}